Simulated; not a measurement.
{"formula": "MgAg4Ga4", "space_group": "C2/m", "property": "electric field gradients and quadrupole couplings", "method": {"name": "r²SCAN", "program": "dft", "known_error": "In our tests on 74 crystals, 83 quadrupole couplings of various elements lay typically 10% from the measured ones, and within 25% four times in five, though small ones can be far off."}, "notes": ["The gradients are for atoms at rest. Vzz is the tensor's principal value of largest size. A coupling is the size of eQVzz/h, for the isotope's tabulated quadrupole moment Q (Stone, IAEA, INDC(NDS)-0833, 2021). A site's number counts its element's sites in the structure's order."], "caution": "Some of these results are doubtful; see the notes after them.", "structure": {"cell": {"a": 9.088, "b": 4.127, "c": 8.592, "beta": 95.82}, "sites": [["Mg", "2a", 0, 0, 0], ["Ag", "4i", 0.0812, 0, 0.6608], ["Ag", "4i", 0.3182, 0, 0.1049], ["Ga", "4i", 0.213, 0, 0.3947], ["Ga", "4i", 0.3842, 0, 0.7875]], "relaxed_in": "r²SCAN", "starting_structure": "a calculated one from the Alexandria database"}, "values": {"sites": {"Mg": {"Vzz_1e21_V_per_m2": 0.85, "asymmetry": 0.05, "isotope": "25Mg", "quadrupole_coupling_size_MHz": 4.09, "highest_NQR_line_MHz": 1.23}, "Ag1": {"Vzz_1e21_V_per_m2": -1.79, "asymmetry": 0.78}, "Ag2": {"Vzz_1e21_V_per_m2": -2.13, "asymmetry": 0.17}, "Ga1": {"Vzz_1e21_V_per_m2": 2.99, "asymmetry": 0.67, "Vzz_axis": "at 39° to its shortest bond (to Ag)", "isotope": "69Ga", "quadrupole_coupling_size_MHz": 12.4, "highest_NQR_line_MHz": 6.63}, "Ga2": {"Vzz_1e21_V_per_m2": 2.79, "asymmetry": 0.54, "Vzz_axis": "at 71° to its shortest bond (to Ga)", "isotope": "69Ga", "quadrupole_coupling_size_MHz": 11.5, "highest_NQR_line_MHz": 6.04}}}, "ground_state": {"method": "r²SCAN", "program": "dft", "energy_above_hull_meV_per_atom": 76, "magnetic_order": "none"}, "notes_on_the_results": {"notes": ["By Löwdin's projections, Ga1's p orbital along the axis of Vzz holds 0.70 electrons, and the two across it 0.82 each on average; Ga2's p orbital along the axis of Vzz holds 0.85 electrons, and the two across it 0.88 each on average. These counts move charge from anions to cations, so they compare only between sites with like neighbours, and to about 0.03 electron. In our tests an imbalance of under 0.2 electron followed the gradient poorly.", "At Mg, Ag1 and Ag2, a coarser mesh of k-points may change the gradient by up to a quarter, or by 0.04 × 10²¹ V/m² where it is small."]}, "run_times": {"this_property": ["r²SCAN single point with electric field gradients, 2 runs (9 atoms): 18 s (1,176 k-points) and 31 s (2,560 k-points) on 16 vCPUs (AMD EPYC).", "r²SCAN single point (9 atoms, 576 k-points): 15 s on 16 vCPUs (AMD EPYC).", "Together these used 17 vCPU-minutes."]}}